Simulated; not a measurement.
{"formula": "GaAlN2", "space_group": "I-42d", "property": "point defect", "of": {"defect": "Mn on Ga's site"}, "method": {"name": "HSE06 supercell at one k-point, with the atoms held where r²SCAN left them after a search in PBEsol, and corrected for its size", "program": "VASP 6.6.1, with our DFT code for the band gap and the permittivities, and pydefect 0.10.1 for the correction", "known_error": "Twelve levels of V to Ni in five semiconductors, none an oxide or halide, lay 0.2 eV too near the valence band on average and up to 0.75."}, "notes": ["Where Mn has a partly filled d or f shell, its levels are less sure, since its structures and spins are r²SCAN's, and a hybrid too can misplace such a shell.", "Only the nearest neighbours are listed, so longer bonds may be left out.", "The remaining notes are on the crystal's structure and ground state.", "The gap in r²SCAN is typically 20 to 30% too narrow, by our tests."], "caution": "Some of these results are doubtful; see the notes after them.", "values": {"host_band_gap_eV": 4.23, "stable_charges": [2, 1, 0, -1], "transition_levels": [{"charges": "+2/+1", "above_valence_band_eV": 0.55, "below_conduction_band_eV": 3.68}, {"charges": "+1/0", "above_valence_band_eV": 1.08, "below_conduction_band_eV": 3.15}, {"charges": "0/-1", "above_valence_band_eV": 1.96, "below_conduction_band_eV": 2.27}]}, "structure": {"cell": {"a": 4.432, "c": 8.871}, "sites": [["Ga", "4a", 0, 0, 0], ["Al", "4b", 0, 0, 0.5], ["N", "8d", 0.2626, 0.25, 0.125]], "relaxed_in": "r²SCAN", "starting_structure": "a calculated one from the Alexandria database"}, "ground_state": {"method": "r²SCAN", "program": "our DFT code", "energy_above_hull_meV_per_atom": 14, "magnetic_order": "none"}, "notes_on_the_results": {"notes": ["Charges from +4 to −2 were calculated, in a supercell of 80 atoms whose images lie 9.9 Å apart. There, at one mean-value k-point, away from Γ, VASP relaxed 33 defect structures with PBEsol, and then, with r²SCAN, the best at each charge that the defect held. A relaxation stops, often at its first step in the second functional, once it is predicted to gain under 4 meV more in the first or 8 meV in the second, and that gain is counted. One that runs out of steps may have up to 50 meV left. The size correction (after Kumagai and Oba) uses a static permittivity of 8.9.", "VASP then ran HSE06 on four of the defect's structures and on the perfect cell, with the atoms held. Those are the states that were stable in r²SCAN or might become so, and the hybrid hasn't tested any other charge. The valence-band top is the perfect cell's highest level, moved by r²SCAN's step from its k-point to the true top, and the gap of 4.2 eV is HSE06's by our DFT code.", "As the Fermi level rises through the gap, the defect's charge goes from +2 to +1, then 0, then −1. (+2/+1) lies 0.55 eV above the valence-band top and 3.68 eV below the conduction-band bottom. (+1/0) lies 1.08 eV above the valence-band top and 3.15 eV below the conduction-band bottom. (0/−1) lies 1.96 eV above the valence-band top and 2.27 eV below the conduction-band bottom.", "Counting from the valence-band top, the study from r²SCAN's energies, in the same gap, has (+2/+1) at 1.05 eV; (+1/0) at 1.57 eV; (0/−1) at 2.37 eV.", "At a charge of +2, with two unpaired electrons and 85% of the atoms' spin on one Mn, it has 4 N at 1.82 Å, where Ga had 4 N at 1.95 Å. At a charge of +1, with three unpaired electrons and 91% of the atoms' spin on one Mn, it has 4 N at 1.89 Å, where Ga had 4 N at 1.95 Å. At a charge of 0, with four unpaired electrons and 96% of the atoms' spin on one Mn, it has 4 N at 1.98 Å, where Ga had 4 N at 1.95 Å. At a charge of −1, with five unpaired electrons and 96% of the atoms' spin on one Mn, it has 4 N at 2.06 Å, where Ga had 4 N at 1.95 Å.", "HSE06 often makes so wide a gap too narrow, by a few tenths of an eV or, in the widest, by over 2 eV, so levels may lie further from one edge or both than is given, and one just inside the true gap may be missed.", "The remaining notes are on the crystal's structure and ground state.", "Another structure of this formula, one from the Materials Project in space group P3m1, lies 6 meV per atom below the crystal."]}, "run_times": {"this_property": ["Our DFT code, r²SCAN single point (8 atoms, 5×5×5 k-mesh): 5 s on 4 vCPUs (AMD EPYC).", "Our DFT code, HSE06 single point with band energies (8 atoms, 75 k-points, bands at 1 k-point): 14 s on 16 vCPUs (AMD EPYC).", "Our DFT code, r²SCAN single point with band energies (8 atoms, 245 k-points, bands at 4 k-points): 5 s on 4 vCPUs (AMD EPYC).", "Our DFT code, r²SCAN DFPT Γ-point phonons, permittivity and Born charges with their ground state (8 atoms, 5×5×5 k-mesh, further k-points of its own for the field's response): 22 s on 4 vCPUs (AMD EPYC).", "pydefect, finite-size charge corrections, 36 runs: 2 to 5 s each on 4 vCPUs, summing to 1.7 min.", "Its runs, timed or not, include those on the perfect crystal, and the semilocal search for the defect's structures."]}}